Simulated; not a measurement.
{"fragment": "CH3NH", "formula": "CH4N", "face": "C54-TiSi₂(111)", "about": "Part of a network of reactions for the thermal atomic layer deposition of TiSi2 on itself. The slab was cut from the crystal at rev-vdW-DF2's lattice (a = 4.805, b = 8.267, c = 8.541 Å), and is 6.9 Å thick, with its lowest 42% of atoms held and Si outermost. In rev-vdW-DF2 it had the lowest surface energy of 26 endings of 9 low-index faces that aren't polar, each in its smallest cell, at chemical potentials midway between those of the film's equilibria with its two neighbouring solids. In rev-vdW-DF2's tests of this slab with Cl, CO and an adatom, a finer k-mesh than the energies' moved an energy of adsorption by up to 0.01 eV (1.1%), a wider cell (where the site was the same) by 0.006 eV (0.5%), and more held layers by 0.04 eV (3.5%), where the percentages are of those energies' mean size. The film is taken to be this form of the crystal, though it may grow in another, or be amorphous.", "method": "Plane-wave PAW DFT. rev-vdW-DF2 made the structures and vibrations, from starts that learned potentials proposed, and r²SCAN+rVV10, optB88-vdW and RPBE are single points on those structures. optB88-vdW is close kin to rev-vdW-DF2, so their agreement shows little, and RPBE has no dispersion, so it binds large fragments too weakly. A star marks what is adsorbed. Each fragment is alone in its cell on a clean face, where a film that grows is crowded and rough. Energies are electronic, with no zero-point energy unless they say so. The slab is Ti24Si48, with its lowest 30 atoms held, in a cell of 1.36 nm² by 22.5 Å, with a dipole correction. Its k-mesh is 2×2 shifted for structures and 3×3 for energies, which are extrapolated from a Gaussian smearing of 0.2 eV. Each energy had a search for lower electronic states. rev-vdW-DF2's also tested for a magnet, and the other methods have spin only where it found one. Free molecules and solids were relaxed in rev-vdW-DF2 too, in cells and meshes of their own, and each method has one cutoff for them and the slab. Atoms count as bonded within 1.22 times the sum of their covalent radii plus 0.1 Å, and hollows of different stacking aren't told apart. Wavenumbers are with the slab held still, so by the reduced mass the stretch of a bond to one of its atoms is too low, by up to about half where that atom is much the lighter.", "search": "The learned potential PET-MAD relaxed 40 starts, which were made by docking it at random sites. It then tried 16 changes to the lowest. Another learned potential relaxed 96 more starts. DFT relaxed 3 of the proposed structures.", "known_errors": ["Against 9 binding energies of H, O and small molecules on Ru, Rh and Ir, derived from measurements, the mean absolute error was 0.33 eV (29% of the mean size) in rev-vdW-DF2, 0.49 (43%) in r²SCAN+rVV10, 0.33 (29%) in optB88-vdW and 0.29 (25%) in RPBE. In rev-vdW-DF2, all of them were too strong. RPBE's error is mostly that of NH₃ and two alkanes, which it binds too weakly or not at all. In rev-vdW-DF2, 7 differences between them of over 0.2 eV (0.61 on average) were 25% off, and 100% had the right sign. So rev-vdW-DF2 missed our pass mark (0.2 eV and 25%, with differences under 50% off and 85% right in sign). Trends between faces are barely tested. No measured case had a halogen, a precursor or a large ligand, or was on Mo or a compound.", "A random 75 early fragments were searched again, about three times as hard and from another seed. In rev-vdW-DF2 that found a state over 0.1 eV lower (3% of a mean formation energy) in 6 of them, by at most 0.8 eV. The larger ones among them had had about 50 to 65 starts on PET-MAD, where later ones have 112."], "formation_energy_eV": {"reaction": "CH4(g) + NH3(g) → CH3NH* + 1.5 H2(g)", "rev-vdW-DF2": 0.08, "r²SCAN+rVV10": 0.14, "optB88-vdW": 0.05, "RPBE": 0.85, "range": "0.80 eV, 286% of their mean size (0.09 eV without RPBE)", "signs": "agree"}, "in_rev-vdW-DF2": {"bonded": "N to 1 Si and 1 Ti", "bonds_to_the_slab_Å": {"N5–Si(s)": [1.8], "N5–Ti(s)": [2.31]}, "own_bonds_Å": {"C1–H2": 1.1, "C1–H3": 1.1, "C1–H4": 1.1, "C1–N5": 1.48, "N5–H6": 1.02}, "bader_charge_e": -0.73, "bader_charges_e": {"C1": 0.31, "H2": 0.02, "H3": 0.02, "H4": 0.01, "N5": -1.47, "H6": 0.37}, "work_function_eV": {"clean": 4.68, "with_it": 4.25}, "d_band_centre_of_the_bonded_atoms_when_clean_eV": 1.13, "largest_move_of_a_slab_atom_Å": 0.32, "wavenumbers_cm-1": "96 144 171 270 293 492 703 1013 1037 1101 1312 1396 1432 1445 2929 2997 3015 3371", "poses_and_their_eV_above_it_on_the_structures_mesh": [["N to 1 Si and 1 Ti", 0.0], ["N to 1 Si and 1 Ti", 0.15]], "structure_Å": "C1 0.00 0.00 2.08; H2 -0.89 0.41 1.58; H3 0.62 0.84 2.42; H4 -0.32 -0.60 2.94; N5 0.76 -0.82 1.11; H6 1.59 -1.22 1.56; Ti(s) 1.51 -0.07 -0.94; Si(s) -0.03 -2.02 0.03"}, "run_times": ["a search for a fragment's poses with the learned potential PET-MAD (78 atoms): 123 s on 16 vCPUs (AMD EPYC).", "relaxations with a learned potential, and not DFT (78 atoms): 20 s on one shared H100.", "rev-vdW-DF2 relaxation of a slab, 4 runs (72 to 78 atoms): 25 to 105 s each on 16 vCPUs (AMD EPYC).", "rev-vdW-DF2 single point on a slab, with a search for lower electronic states, 3 runs (72 to 78 atoms): 15 to 264 s each on 16 vCPUs (AMD EPYC).", "r²SCAN+rVV10 single point on a slab, with a search for lower electronic states, 2 runs (72 to 78 atoms): 68 to 207 s each on 16 vCPUs (AMD EPYC).", "optB88-vdW single point on a slab, with a search for lower electronic states, 2 runs (72 to 78 atoms): 23 to 45 s each on 16 vCPUs (AMD EPYC).", "RPBE single point on a slab, with a search for lower electronic states, 2 runs (72 to 78 atoms): 31 to 43 s each on 16 vCPUs (AMD EPYC).", "rev-vdW-DF2 force constants of an adsorbate by finite differences in the DFT code (78 atoms): 466 s on 16 vCPUs (AMD EPYC)."]}